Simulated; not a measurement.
{"formula": "MgNi3C", "space_group": "Pm-3m", "property": "phonon-limited electrical resistivity", "method": {"name": "An attempt at harmonic phonons and their coupling to the electrons by linear response in r²SCAN, without spin–orbit coupling, and then at the Boltzmann equation, whose result our own script scales to the converged plasma energy", "program": "dft", "known_error": "In our tests it gave 0.35 to 1.6 times the measured resistivities of 37 compounds, and typically 0.85 times."}, "notes": ["The DFT code relaxed the crystal again in r²SCAN, where its volume is the same. Linear response gave its harmonic phonons and their coupling to the electrons, on a mesh that stands for a supercell 13 Å wide. The electrons' smearing of 0.4 eV, with which the phonons were calculated, can hide a weak charge-density wave. For the sums over the Fermi surface, the phonons and their coupling were interpolated onto a much denser mesh."], "caution": "Some of these results are doubtful; see the notes after them.", "structure": {"cell": {"a": 3.784}, "sites": [["Mg", "1a", 0, 0, 0], ["Ni", "3c", 0, 0.5, 0.5], ["C", "1b", 0.5, 0.5, 0.5]], "relaxed_in": "r²SCAN", "starting_structure": "a calculated one from the Materials Project"}, "values": {"resistivity_300K_microohm_cm": null}, "ground_state": {"method": "r²SCAN", "program": "dft", "energy_above_hull_meV_per_atom": 53, "magnetic_order": "ferromagnetic", "kind_of_order_is_decided_in_this_method": false}, "notes_on_the_results": {"notes": ["No value is given. The ground state has moments, which a run in PBEsol didn't keep, and this calculation is of the crystal without them.", "The run's numbers follow all the same. They may be far off.", "By the Boltzmann equation, phonons give a perfect crystal 156 μΩ cm at 300 K.", "Carriers, in r²SCAN: a plasma energy of 3.44 eV, 0.94 states per eV per atom at the Fermi level, and a root mean square speed of 0.23 × 10⁶ m/s.", "Scattering: λ = 2.72, and λ_tr = 2.40 with each collision counted by how much it turns the current. Half of λ_tr comes from phonons under 8.8 meV. The lifetime, by Drude's formula, is 2.65 fs.", "In μΩ cm, the resistivity is 1207 λ_tr over the square of the plasma energy in eV, times 0.98 for how fully 300 K excites the phonons, and times 0.66 for the rest: the current favours the states that scatter least, and the bands change within kT of the Fermi level. With only the temperature and the phonons' excitation changed, as in Ziman's formula, it rises by 0.348% per K at 300 K, and falls to 32.7 μΩ cm at 77 K, where that formula errs high. Half of the resistivity at 77 K comes from phonons under 8.1 meV.", "The mean free path, weighted by the current, is 1.80 nm. That is so short that a real crystal's resistivity would begin to saturate, below this value. A square wire 8 nm wide along an edge of the cubic cell would have 180 μΩ cm, if its walls scatter every electron diffusely. Wires in other directions may differ: in our two tests on cubic metals, they gave up to 7% more in NiAl, and about twice as much in ReO₃.", "By Drude's formula, the resistivity is scaled from the plasma energy on the Fermi surface's mesh to the converged one. The mean free path isn't scaled, and its change with the mesh isn't given. With an eighth of the points on the mesh for the Fermi surface, the resistivity comes out within 1%, and the wire's differs by under 1%. The full mesh's density of states is within 3% of the converged one. The phonons' own mesh wasn't refined.", "Its λ is over 1.3, and one so large is often overstated. In our test, three compounds with one got about two to four times the λ that measurements give. The resistivity rises with λ. Spin fluctuations are left out, and if they are strong here they would add to the resistivity.", "The remaining notes are on the crystal's structure and ground state.", "The magnetic order is undecided, since the lowest states are too close to rank with confidence. DFT often gives a metal weak moments that the real one lacks, so this one's may not be real."]}, "run_times": {"this_property": ["r²SCAN single point, 2 runs (5 atoms): 6 s (256 k-points) and 6 s (1,458 k-points) on 4 vCPUs (Intel Xeon).", "r²SCAN relaxation (5 atoms, 686 k-points, 4 steps): 10 s on 4 vCPUs (Intel Xeon Platinum 8175M).", "r²SCAN DFPT electron–phonon coupling with its ground state, Boltzmann resistivity and Eliashberg equations (5 atoms, 864 k-points, 32-point q-mesh, 16,384-point fine k- and q-mesh): 8.6 min on 16 vCPUs (AMD EPYC).", "Together these used 2.3 vCPU-hours."]}}